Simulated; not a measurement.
{"formula": "Ba2PuAmO6", "space_group": "Immm", "property": "relaxed structure and formation energy", "method": {"name": "r²SCAN+U (U = 1 eV on Pu)", "program": "dft", "known_error": "On 18 oxides and halides of Np and Pu in our tests, each left out of the fit of its elements' energies, it missed measured formation enthalpies by 0.04 eV per atom on average, but, partly against estimated enthalpies, it put some halides 0.05 to 0.27 too low."}, "notes": ["DFT took every step of the relaxation. No distortion of lower symmetry was looked for, except any that an order of spins or orbitals brings, so the crystal may be unstable against one.", "The values with spin–orbit coupling rest on a further run, with no atom moved and the spins started along c. All the others leave it out.", "The hull is built from a list of measured and predicted phases of these elements, in the same method. Most of those were relaxed by a learned potential and then loosely by DFT, which in a few left the potential's cell as it was.", "The energies of the metals with a U, and of O₂, F₂ and Cl₂, each have a shift that is fitted to measured formation enthalpies.", "The density takes Pu's mass number as 244.", "The density takes Am's mass number as 243.", "A label such as O1 counts that element's sites, in the structure's order.", "Nearly all the compounds of Am from which the hull is built are copies of like elements' compounds, so a missing competing phase is likelier than usual.", "A partly filled 5f shell has several states in r²SCAN, and a calculation can end in one that is up to 0.1 eV per atom above the lowest, with another gap and another ranking of the magnetic orders. In our tests against measurement, r²SCAN bound trivalent americium too weakly, by about 0.8 eV for each Am atom, and tetravalent by 0.4. So it can make americium divalent where it really isn't.", "The moments on plutonium and americium are the spins alone, without the orbital moment, which opposes the spin and is usually as large or larger. The real moments on plutonium and americium, and their order, may be quite different, or they may vanish.", "The formation energy isn't corrected for spin–orbit coupling.", "r²SCAN+U can choose the wrong magnetic order, or give one to a crystal that really has none."], "caution": "Some of these results are doubtful; see the notes after them.", "values": {"formation_energy_eV_per_atom": -3.235, "energy_above_hull_meV_per_atom": 40, "band_gap_eV": 0.6, "gap_is_direct": false, "least_direct_gap_eV": 0.78, "density_g_per_cm3": 8.31, "volume_Å3_per_atom": 17.14, "magnetic_order": "ferromagnetic", "kind_of_order_is_decided_in_this_method": true, "net_moment_μB_per_formula_unit": 9.0, "band_gap_with_spin_orbit_eV": 0.74, "dimensions_of_bonding": 3, "is_polar": false, "nearest_neighbours_Å": {"Am–O": 2.17, "Pu–O": 2.2, "Ba–O": 2.97}, "neighbours": {"Ba": "12 O at 2.97 to 3.25 Å [BaO₁₂ cuboctahedron]", "Pu": "6 O (4 at 2.20 and 2 at 2.21 Å) [PuO₆ octahedron, angles 86 to 94°]", "Am": "6 O (2 at 2.17 and 4 at 2.22 Å) [AmO₆ octahedron, angles 85 to 95°]", "O1": "1 Am at 2.17 Å, 1 Pu at 2.21 Å and 4 Ba (2 at 3.11 and 2 at 3.14 Å)", "O2": "1 Pu at 2.20 Å, 1 Am at 2.22 Å and 4 Ba (2 at 2.97 and 2 at 3.25 Å)"}, "shortest_distances_of_other_pairs_Å": {"Ba–Pu": 3.74, "Ba–Am": 3.77}, "lowest_mixture_of_other_formulas": [{"formula": "BaAmO3", "space_group": "R-3c", "share_of_atoms": 0.5, "formation_energy_eV_per_atom": -3.169, "structure_is_by_analogy": true}, {"formula": "BaPuO3", "space_group": "Pnma", "share_of_atoms": 0.5, "formation_energy_eV_per_atom": -3.381, "structure_is_from": "the Materials Project"}], "energy_above_that_mixture_meV_per_atom": 40}, "structure": {"cell": {"a": 6.223, "b": 6.281, "c": 8.772}, "sites": [["Ba", "4i", 0, 0, 0.2368], ["Pu", "2b", 0, 0.5, 0.5], ["Am", "2d", 0.5, 0, 0.5], ["O", "4j", 0.5, 0, 0.2521], ["O", "8n", 0.242, 0.2395, 0]], "relaxed_in": "r²SCAN+U (U = 1 eV on Pu)", "before_relaxation": {"source": "a guess, made by putting other elements into another crystal's structure, with its cell estimated from like compounds, by learned potentials and a fit to DFT's volumes", "space_group": "Fm-3m", "cell": {"a": 8.762}, "sites": [["Ba", "8c", 0.25, 0.25, 0.25], ["Pu", "4a", 0, 0, 0], ["Am", "4b", 0.5, 0.5, 0.5], ["O", "24e", 0.241, 0, 0]]}}, "notes_on_the_results": {"notes": ["The crystal's relaxation began in space group Fm-3m with 10 atoms in the primitive cell, and didn't keep that symmetry.", "Through its 12 O, Ba shares faces with 6 Ba, 4 Pu and 4 Am, and corners with 12 Ba. Through its 6 O, Pu shares faces with 8 Ba, and corners with 6 Am. Through its 6 O, Am shares faces with 8 Ba, and corners with 6 Pu.", "The formation energy is relative to bcc Ba, Pu's fitted energy, distorted double hcp Am (antiferromagnetic in r²SCAN, unlike the real metal) and O₂'s fitted energy.", "No other structure of this formula was found to lie lower.", "Plutonium and americium have no stable isotopes, so this crystal is radioactive.", "Occupations of the f shells' natural orbitals, out of 1 for each spin, with U = 1 eV on Pu: Pu, majority 0.99 × 2, 0.97, 0.96, 0.21, 0.17, 0.10 and minority 0.14, 0.12 × 2, 0.05 × 2, 0.04, 0.00. These 5f orbitals are found without spin–orbit coupling, which would mix them, so the real states are combinations of them.", "The electrons with a U may settle in several states, and this is the lowest that a search found in this cell. The orbitals with a U have less symmetry than the starting structure, and the atoms were free to follow. An order of f orbitals can distort a crystal far more here than it really does.", "The band gap is indirect, from the zone-boundary point k = (0.5, 0.5, 0) to a point near k = (0.39, 0, 0). Both edges of the gap belong to the majority spin. The least direct gap within one spin lies at the zone-boundary point k = (0.5, 0.5, 0). r²SCAN puts the filled 5f levels of americium too high and the empty ones too low, so the real gap may be much wider than r²SCAN's, as it was by 1.5 to 2 eV in our tests of three dioxides. Here k is in the reciprocal axes of the conventional cell.", "Spin–orbit coupling changes the gap by at most a third, and on average narrows the direct gaps by under a third of the least one, so the bands are taken not to be inverted by it."]}, "run_times": {"relaxation_and_ground_state": ["r²SCAN+U single point, 15 runs (spin-polarised): from 14 s (10 atoms, 3×3×3 k-mesh, light settings) to 1.9 min (20 atoms, 36 k-points) on 4 vCPUs (Intel Xeon), summing to 14 min.", "r²SCAN+U single point, 6 runs (spin-polarised): from 41 s to 50 s (both of those: 20 atoms, 64 k-points, light settings) on 16 vCPUs, summing to 4.5 min.", "r²SCAN+U search for the lowest filling of the orbitals, 4 runs (spin-polarised, light settings): from 16 s (10 atoms, 16 k-points) to 9.5 min (20 atoms, 8 k-points) on 4 vCPUs (Intel Xeon), summing to 15 min.", "r²SCAN+U relaxation, 8 runs (spin-polarised): from 27 s (10 atoms, 6×6×6 k-mesh, 2 steps) to 6.2 min (20 atoms, 72 k-points, 10 steps) on 16 vCPUs, summing to 19 min.", "r²SCAN+U single point with band energies, 3 runs (10 atoms, 6×6×6 k-mesh, spin-polarised): from 20 s (bands at 30 k-points) to 64 s (bands at 154 k-points) on 16 vCPUs (Intel Xeon), summing to 1.8 min.", "r²SCAN+U single point with band energies (10 atoms, 4×4×4 k-mesh, bands at 15 k-points, spin-polarised): 41 s on 4 vCPUs (Intel Xeon).", "r²SCAN+U+SOC single point with band energies, 2 runs (10 atoms, 4×4×4 k-mesh): 68 s (bands at 15 k-points) and 4.5 min (with a search for the band edges over many further k-points) on 16 vCPUs (Intel Xeon).", "Together these used 10 vCPU-hours."]}}